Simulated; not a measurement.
{"formula": "SrNiPd2In4", "space_group": "R-3m", "property": "plasma frequency and Fermi velocity", "method": {"name": "r²SCAN", "program": "The DFT code and BoltzTraP2 26.3.1", "known_error": "In our tests on 28 metals, its plasma frequencies missed the measured ones by 13% in the median and were mostly too high, most of all in the magnets Fe and FeSn, at 1.7 and 2.6 times the measured."}, "notes": ["BoltzTraP2 interpolated the bands from 319 irreducible k-points. The sums over the Fermi surface are at 300 K, without spin–orbit coupling. The plasma frequency is Drude's, unscreened. All electrons are taken to have one mean free path λ, which isn't calculated. Correlations that make electrons heavier are left out."], "values": {"plasma_frequency_eV": 5.1, "rms_fermi_velocity_1e5_m_per_s": 7.64, "resistivity_times_mean_free_path_1e-16_ohm_m2": 15.3, "lowest_plasma_frequency_eV": 2.79, "highest_plasma_frequency_eV": 5.92, "resistivity_times_mean_free_path_along_best_axis_1e-16_ohm_m2": 11.6, "resistivity_times_mean_free_path_along_worst_axis_1e-16_ohm_m2": 42.0}, "structure": {"cell": {"a": 4.508, "c": 29.676}, "sites": [["Sr", "3a", 0, 0, 0], ["Ni", "3b", 0, 0, 0.5], ["Pd", "6c", 0, 0, 0.2299], ["In", "6c", 0, 0, 0.1359], ["In", "6c", 0, 0, 0.4072]], "relaxed_in": "r²SCAN", "starting_structure": "a calculated one from the Alexandria database"}, "ground_state": {"method": "r²SCAN", "program": "dft", "energy_above_hull_meV_per_atom": 82, "magnetic_order": "none"}, "notes_on_the_results": {"notes": ["The plasma frequency is 5.92 eV in the ab plane and 2.79 along c, with a root mean square of 5.10. On their own k-mesh, these sums have 0.37 states per eV and atom at the Fermi level.", "The resistivity times λ is 11.6 × 10⁻¹⁶ Ω m² in the ab plane and 42.0 along c, with a harmonic mean of 15.3."]}, "run_times": {"this_property": ["r²SCAN single point with band energies (8 atoms, 338 k-points, bands at 50 k-points): 11 s on 4 vCPUs (AMD EPYC).", "r²SCAN single point with band energies, 4 runs (8 atoms, 338 k-points): from 11 s (bands at 144 k-points) to 19 s (bands at 320 k-points) on 16 vCPUs (AMD EPYC), summing to 57 s.", "BoltzTraP2, band interpolation and Boltzmann transport, 3 runs (8 atoms, 6 bands): from 9 s (319 irreducible k-points) to 12 s (144 irreducible k-points) on 4 vCPUs (AMD EPYC), summing to 33 s.", "Together these used 18 vCPU-minutes."]}}